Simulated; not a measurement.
{"material": "amorphous SiO₂/largely crystalline HfO₂ with an oxide layer of 75% Sr and 25% Ca", "family": "dipole layers between amorphous silica and largely crystalline hafnia", "design": {"dopant": "Sr", "codopant": "Ca", "share": 25}, "added_cations_1e14_per_cm2": {"Ca": 1.81, "Sr": 5.44}, "method": "Learned potentials made this structure. NEP89 quenched the two films, and PET-MAD relaxed them, and then, with every mass set to 25 u, melted the middle of the stack at 5000 K, held it at 3200 K for 4.5 ps, cooled it to 1400 K in 9 ps and then to 100 K, and relaxed it. r²SCAN at 500 eV (PAW, Γ point, dipole correction) then relaxed it for up to 12 steps, towards 0.12 eV/Å. Atoms tagged 0 stayed where the potentials put them, and those tagged 2 moved as one body. The undoped stacks' and crystalline oxides' values were calculated beforehand in the DFT code, with the same PAW files. A threshold shift is the vacuum step of a blank, which is the same stack with a layer of HfO₂, less this stack's.", "check_against_measurements": "This method missed its check: for six elements, differences between mean shifts were 0.32 V off, where 0.25 was allowed and predicting no change gives 0.44. That supports a large change's direction, and not its size. The other quantities are unchecked. No measured shift was compared for Ca. Measured with Sr alone, in other stacks: the most negative of five caps of unknown dose (Kirsch et al., Applied Physics Letters, 2008), whose shifts were 0.25 to 0.6 V in size (Sivasubramani et al., VLSI Symposium 2007).", "limits": "There is no silicon channel, gate metal or fixed charge, and the layer was put at the interface by hand. The potentials have no explicit long-range electrostatics. PET-MAD's energies favour large dipoles more than r²SCAN's do, so it probably exaggerates differences between layers. The slab's free faces can set its gap. The melt's height is fixed by an assumed volume for each oxide, which the added thickness mostly repeats.", "note": "This is one small glass. Its step scatters from glass to glass by 0.6 to 1.2 V, depending on the layer, so only the mean of many is a prediction. A state's shares are as the DFT code divides it among the atoms, and another division would give other shares.", "zero_of_the_shifts": "The blank only adds HfO₂ to HfO₂, which should shift nothing, yet its vacuum step lies 0.26 ± 0.05 V from that of the stack with no layer, for an unknown cause. So the zero of these shifts is unsure by about that much, and those from the blank were mostly more negative than the measured ones.", "threshold_shift_of_all_cells_V": {"mean": -1.085, "standard_error": 0.088, "cells": 127, "mean_from_the_stack_with_no_layer": -0.816}, "r2SCAN": {"vacuum_step_hafnia_less_silica_eV": -1.288, "slab_gap_eV": 3.878, "highest_filled_state_shares": {"O": 0.94, "Si": 0.02, "Hf": 0.02, "Sr": 0.01, "Ca": 0.0}, "lowest_empty_state_shares": {"O": 0.38, "Si": 0.0, "Hf": 0.62, "Sr": 0.0, "Ca": 0.0}, "threshold_shift_V": -0.126, "largest_force_left_eV_per_angstrom": 0.044, "dopants": {"Ca": {"effective_coordination_number": 4.55, "oxygen_bond_angstrom": 2.338, "share_of_its_oxygens_on_Si": 0.5, "share_of_its_oxygens_on_Hf": 0.5}, "Sr": {"effective_coordination_number": 5.14, "oxygen_bond_angstrom": 2.501, "share_of_its_oxygens_on_Si": 0.54, "share_of_its_oxygens_on_Hf": 0.46}}, "Si_O_Si_bridges": 46, "oxygens_on_one_Si": 6, "O_O_bonds": 0}, "structure_from_the_learned_potentials": {"cell_angstrom": [10.5, 10.5, 29.0], "elements": "O O O O O Si Si O Si Si Si O Si Si O O O Si O Si Si O O Si Si Si O O O O O Si O O O O O O O O Si O O O Si O O O O O O O O Si O O O Si Si O Si Si Si O Si O Si O O O O O Hf O O O Hf O Hf O O O O O O O Hf O O O Hf Hf O O O O Hf O O O O O O Hf Hf O Hf O Hf O O Hf O O Hf Hf O O Hf O Hf O Hf O Hf O Hf O O Hf O Hf O O Hf O O O O O O O Hf Hf O Sr Ca Sr Sr Sr O O O Sr O O O Ca Sr O", "tags": "1010110000001111001011010011000100110011101000010101110010110100101101102112222212121122122122212121111111122221112221122112111222121212212112111111111111111111", "positions_angstrom": [[10.062, 7.351, 10.812], [6.463, 9.793, 5.281], [8.919, 5.883, 12.639], [7.145, 3.904, 5.662], [6.511, 4.633, 12.607], [9.345, 0.761, 9.031], [5.062, 9.721, 6.119], [4.737, 3.018, 6.205], [2.286, 0.317, 6.199], [1.471, 7.931, 7.468], [6.609, 5.971, 8.554], [3.157, 4.156, 7.935], [2.65, 5.511, 11.883], [9.946, 5.809, 11.396], [1.281, 8.174, 9.062], [2.817, 4.348, 13.119], [5.326, 6.929, 8.18], [5.747, 4.28, 6.397], [2.358, 7.009, 12.505], [3.699, 2.698, 7.395], [0.404, 8.634, 10.316], [5.126, 3.495, 10.658], [3.79, 0.089, 5.563], [2.822, 2.679, 13.3], [8.681, 3.822, 6.23], [6.807, 9.943, 8.548], [10.06, 10.042, 9.921], [3.98, 8.891, 11.379], [4.597, 8.189, 6.009], [6.177, 4.528, 7.948], [0.676, 4.201, 8.574], [4.238, 2.154, 10.308], [8.748, 3.639, 7.85], [8.982, 10.395, 5.342], [0.798, 5.175, 12.0], [6.57, 5.741, 10.171], [1.889, 9.407, 6.91], [8.011, 6.479, 7.834], [9.805, 2.18, 9.771], [7.746, 0.703, 9.047], [2.188, 4.12, 9.211], [4.516, 2.015, 8.614], [7.165, 6.416, 14.475], [9.978, 0.842, 7.558], [9.97, 1.032, 5.942], [5.452, 10.163, 7.658], [8.366, 7.775, 5.519], [2.504, 2.678, 9.924], [2.732, 6.909, 7.216], [1.372, 9.212, 11.525], [0.962, 0.732, 5.335], [2.887, 9.093, 13.878], [4.974, 0.712, 10.619], [2.724, 8.59, 12.361], [9.45, 2.54, 5.583], [2.49, 1.681, 7.072], [4.362, 5.772, 11.786], [7.912, 9.303, 5.86], [5.423, 9.744, 11.179], [6.336, 9.167, 9.887], [9.066, 6.73, 6.574], [5.619, 4.914, 11.248], [4.341, 6.862, 6.87], [4.889, 5.607, 5.965], [7.726, 5.216, 13.563], [9.337, 5.275, 5.892], [9.733, 3.732, 9.122], [6.218, 9.581, 12.532], [0.046, 7.358, 6.904], [2.493, 5.303, 10.241], [9.314, 4.784, 10.27], [7.828, 9.237, 7.494], [9.594, 9.458, 22.179], [6.385, 7.372, 18.502], [1.272, 2.141, 13.445], [0.207, 0.708, 21.899], [6.926, 7.708, 23.27], [5.774, 2.458, 23.709], [4.335, 2.456, 22.19], [2.966, 9.45, 23.652], [9.074, 5.975, 19.918], [0.522, 5.958, 23.715], [1.143, 4.516, 18.557], [5.775, 5.961, 23.709], [3.944, 4.045, 17.972], [0.265, 2.564, 16.272], [6.926, 4.209, 23.275], [2.965, 5.953, 23.663], [4.255, 0.708, 17.997], [0.208, 4.206, 21.902], [9.591, 2.458, 22.182], [2.844, 7.932, 19.572], [2.929, 0.706, 21.704], [5.455, 4.206, 21.893], [2.966, 2.449, 23.668], [6.857, 9.553, 19.635], [9.593, 5.958, 22.178], [4.142, 2.441, 20.05], [0.522, 2.456, 23.719], [0.075, 6.154, 16.052], [6.859, 2.424, 19.738], [1.606, 9.542, 19.694], [1.651, 2.375, 19.77], [5.454, 2.477, 18.194], [10.33, 5.945, 17.97], [9.144, 4.067, 17.92], [0.197, 9.569, 18.185], [5.456, 7.704, 21.884], [4.337, 5.954, 22.189], [2.932, 7.694, 21.703], [8.213, 2.462, 23.647], [8.013, 7.86, 19.576], [9.204, 7.841, 17.951], [3.926, 8.039, 17.87], [1.674, 7.704, 23.288], [1.673, 4.203, 23.295], [8.182, 4.208, 21.69], [1.271, 7.343, 18.402], [4.949, 6.002, 17.94], [8.182, 0.712, 21.69], [6.923, 0.709, 23.272], [3.761, 6.001, 19.834], [2.858, 0.702, 19.502], [8.213, 9.459, 23.64], [2.821, 4.037, 19.592], [1.503, 0.766, 17.895], [8.014, 0.739, 19.517], [2.93, 4.196, 21.711], [0.523, 9.456, 23.716], [4.339, 9.454, 22.181], [9.392, 2.47, 20.025], [1.675, 0.704, 23.29], [6.061, 3.074, 16.451], [0.21, 7.709, 21.894], [8.011, 4.107, 19.582], [5.775, 9.458, 23.702], [8.214, 5.962, 23.642], [4.126, 9.491, 20.069], [8.184, 7.706, 21.687], [9.366, 9.462, 20.017], [4.436, 6.095, 16.048], [5.453, 0.708, 21.888], [0.223, 2.494, 18.266], [5.612, 9.501, 17.968], [6.79, 0.823, 17.84], [5.406, 8.163, 14.212], [4.93, 4.185, 14.942], [2.203, 7.561, 15.884], [8.186, 2.217, 16.056], [0.263, 4.258, 14.439], [0.49, 9.32, 16.246], [9.441, 0.753, 18.051], [6.389, 9.069, 16.246], [8.648, 8.014, 15.619], [3.495, 2.429, 14.73], [8.356, 3.972, 14.37], [6.356, 4.709, 18.702], [1.766, 0.965, 15.592], [1.153, 1.214, 11.291], [3.447, 1.981, 11.982]]}, "structure_after_r2SCAN": {"cell_angstrom": [10.5, 10.5, 29.0], "elements": "O O O O O Si Si O Si Si Si O Si Si O O O Si O Si Si O O Si Si Si O O O O O Si O O O O O O O O Si O O O Si O O O O O O O O Si O O O Si Si O Si Si Si O Si O Si O O O O O Hf O O O Hf O Hf O O O O O O O Hf O O O Hf Hf O O O O Hf O O O O O O Hf Hf O Hf O Hf O O Hf O O Hf Hf O O Hf O Hf O Hf O Hf O Hf O O Hf O Hf O O Hf O O O O O O O Hf Hf O Sr Ca Sr Sr Sr O O O Sr O O O Ca Sr O", "tags": "1010110000001111001011010011000100110011101000010101110010110100101101102112222212121122122122212121111111122221112221122112111222121212212112111111111111111111", "positions_angstrom": [[9.934, 7.469, 10.683], [6.463, 9.793, 5.281], [8.852, 6.066, 12.52], [7.145, 3.904, 5.662], [6.47, 4.707, 12.564], [9.306, 0.81, 9.01], [5.062, 9.721, 6.119], [4.737, 3.018, 6.205], [2.286, 0.317, 6.199], [1.471, 7.931, 7.468], [6.609, 5.971, 8.554], [3.157, 4.156, 7.935], [2.678, 5.688, 11.768], [9.906, 5.949, 11.311], [1.296, 8.199, 9.049], [2.847, 4.425, 12.871], [5.326, 6.929, 8.18], [5.747, 4.28, 6.397], [2.513, 7.171, 12.525], [3.699, 2.698, 7.395], [0.36, 8.694, 10.239], [5.14, 3.6, 10.592], [3.79, 0.089, 5.563], [2.846, 2.766, 13.094], [8.681, 3.822, 6.23], [6.807, 9.943, 8.548], [10.03, 10.089, 9.87], [4.015, 9.097, 11.324], [4.597, 8.189, 6.009], [6.177, 4.528, 7.948], [0.676, 4.201, 8.574], [4.327, 2.205, 10.3], [8.748, 3.639, 7.85], [8.982, 10.395, 5.342], [0.82, 5.483, 11.92], [6.638, 5.792, 10.158], [1.889, 9.407, 6.91], [8.011, 6.479, 7.834], [9.779, 2.21, 9.765], [7.711, 0.744, 9.0], [2.19, 4.188, 9.2], [4.516, 2.015, 8.614], [7.154, 6.425, 14.421], [9.978, 0.842, 7.558], [9.97, 1.032, 5.942], [5.452, 10.163, 7.658], [8.366, 7.775, 5.519], [2.529, 2.789, 9.945], [2.732, 6.909, 7.216], [1.349, 9.245, 11.433], [0.962, 0.732, 5.335], [2.806, 9.423, 13.724], [5.232, 0.84, 10.595], [2.738, 8.771, 12.27], [9.45, 2.54, 5.583], [2.49, 1.681, 7.072], [4.394, 5.927, 11.653], [7.912, 9.303, 5.86], [5.526, 9.848, 11.158], [6.374, 9.158, 9.882], [9.066, 6.73, 6.574], [5.631, 5.005, 11.192], [4.341, 6.862, 6.87], [4.889, 5.607, 5.965], [7.741, 5.282, 13.462], [9.337, 5.275, 5.892], [9.73, 3.756, 9.118], [6.334, 9.642, 12.495], [0.046, 7.358, 6.904], [2.488, 5.452, 10.138], [9.33, 4.826, 10.255], [7.828, 9.237, 7.494], [9.541, 9.753, 21.693], [6.273, 7.671, 18.126], [1.295, 2.258, 13.158], [0.154, 1.003, 21.414], [6.873, 8.002, 22.784], [5.721, 2.753, 23.223], [4.282, 2.751, 21.704], [2.913, 9.744, 23.166], [9.031, 6.258, 19.453], [0.469, 6.253, 23.229], [1.14, 4.8, 18.032], [5.722, 6.256, 23.223], [3.927, 4.309, 17.469], [0.207, 2.682, 15.849], [6.874, 4.503, 22.789], [2.912, 6.248, 23.177], [4.183, 0.971, 17.515], [0.155, 4.501, 21.417], [9.539, 2.753, 21.696], [2.787, 8.213, 19.102], [2.876, 1.001, 21.218], [5.402, 4.501, 21.408], [2.913, 2.743, 23.182], [6.815, 9.83, 19.209], [9.54, 6.253, 21.692], [4.101, 2.724, 19.564], [0.47, 2.75, 23.233], [0.008, 6.417, 15.624], [6.813, 2.711, 19.241], [1.557, 9.808, 19.278], [1.614, 2.665, 19.282], [5.412, 2.709, 17.713], [10.259, 6.204, 17.535], [9.138, 4.35, 17.474], [0.133, 9.806, 17.771], [5.403, 7.999, 21.398], [4.284, 6.249, 21.703], [2.879, 7.989, 21.218], [8.161, 2.757, 23.161], [7.952, 8.134, 19.11], [9.122, 8.096, 17.482], [3.837, 8.324, 17.386], [1.622, 7.998, 22.803], [1.62, 4.498, 22.809], [8.129, 4.503, 21.204], [1.185, 7.632, 17.977], [4.907, 6.281, 17.506], [8.129, 1.007, 21.204], [6.87, 1.004, 22.787], [3.713, 6.277, 19.349], [2.806, 0.976, 19.034], [8.161, 9.754, 23.154], [2.791, 4.313, 19.091], [1.428, 0.98, 17.488], [7.958, 1.012, 19.052], [2.877, 4.491, 21.225], [0.471, 9.751, 23.23], [4.286, 9.749, 21.695], [9.341, 2.743, 19.555], [1.622, 0.999, 22.805], [6.115, 3.28, 16.01], [0.157, 8.004, 21.409], [7.967, 4.386, 19.097], [5.722, 9.753, 23.217], [8.161, 6.257, 23.156], [4.089, 9.766, 19.58], [8.132, 8.001, 21.202], [9.318, 9.731, 19.541], [4.357, 6.36, 15.616], [5.4, 1.003, 21.402], [0.162, 2.754, 17.812], [5.551, 9.75, 17.556], [6.716, 1.048, 17.402], [5.364, 8.134, 14.032], [4.859, 4.383, 14.644], [2.112, 7.771, 15.495], [8.108, 2.149, 15.534], [0.316, 4.395, 14.225], [0.389, 9.565, 15.815], [9.369, 1.001, 17.59], [6.384, 9.265, 15.874], [8.673, 8.225, 15.126], [3.481, 2.557, 14.535], [8.472, 4.007, 14.074], [6.338, 5.033, 18.224], [1.744, 1.031, 15.233], [1.214, 1.215, 11.115], [3.558, 1.963, 11.876]]}, "run_times": ["melt and quench of 2 cells with the learned potential PET-MAD, 64 runs (160 atoms): 2,532 to 5,174 s each on 4 vCPUs (AMD EPYC, Intel Xeon).", "r²SCAN relaxation, 127 runs (160 atoms): 103 to 1,049 s each on 16 vCPUs (AMD EPYC, Intel Xeon).", "HSE06 single point, 4 runs (160 atoms): 415 to 643 s each on 16 vCPUs (AMD EPYC)."]}